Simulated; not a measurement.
{"formula": "TiFeCoZn", "space_group": "P-4m2", "property": "magnetocrystalline anisotropy and orbital moments", "method": {"name": "r²SCAN with spin–orbit coupling, in the projected form, by second variation, summed by tetrahedra, without the spins' canting", "program": "dft", "known_error": "On 20 ferromagnetic metals in our tests, given their measured structures and orders, it had the measured easy direction for 16 and the anisotropy constant within a factor of two for 10, but another order can reverse its sign. r²SCAN has no unique form for spins that can tilt. On 60 random magnets with small cells, in the DFT code but with smearing, older PAW data and coarser k-meshes, the spin–orbit part in its multicollinear form, which we trust less, differed from the projected form's by a median of 21%, and had the other sign for 6."}, "notes": ["The remaining notes are on the crystal's structure and ground state.", "r²SCAN puts the magnetic metals Cr, Fe and Co too low in energy beside many of their compounds, so one that has been made can seem unstable, most of all where that element is among its competing phases.", "r²SCAN can give a metal moments that are too large, or that the real one lacks, and can choose the wrong order."], "caution": "The crystal's structure or ground state is in some doubt; see the notes after the results.", "structure": {"cell": {"a": 4.246, "c": 11.225}, "sites": [["Ti", "1a", 0, 0, 0], ["Ti", "1d", 0, 0, 0.5], ["Ti", "2f", 0.5, 0.5, 0.2474], ["Fe", "2g", 0, 0.5, 0.1224], ["Fe", "2g", 0, 0.5, 0.6215], ["Co", "2g", 0, 0.5, 0.3769], ["Co", "2g", 0, 0.5, 0.8769], ["Zn", "1b", 0.5, 0.5, 0], ["Zn", "1c", 0.5, 0.5, 0.5], ["Zn", "2e", 0, 0, 0.2502]], "relaxed_in": "r²SCAN", "starting_structure": "a calculated one from the Open Quantum Materials Database"}, "values": {"anisotropy_constant_MJ_per_m3": -0.28, "anisotropy_energy_meV_per_magnetic_atom": -0.045, "easy_plane_at_right_angles_to": "c", "direction_is_clear_of_the_k_point_error": true, "spin_magnetisation_T": 0.05, "orbital_moments_μB": {"spins along c": {"Ti2": -0.012, "Ti3": -0.002, "Ti1": -0.011, "Fe2": 0.056, "Fe1": 0.059, "Co2": 0.058, "Co1": 0.057}, "spins along a": {"Ti2": -0.02, "Ti3": -0.002, "Ti1": -0.018, "Fe2": 0.072, "Fe1": 0.068, "Co2": 0.055, "Co1": 0.062}}}, "ground_state": {"method": "r²SCAN", "program": "dft", "energy_above_hull_meV_per_atom": 181, "magnetic_order": "ferrimagnetic", "kind_of_order_is_decided_in_this_method": false}, "notes_on_the_results": {"notes": ["In the calculated order, spins are parallel out to 2.76 Å, and opposed in all of the Co1–Fe1 pairs at 2.86 Å and in all of the Co2–Fe2 pairs at 2.87 Å. An element's sites are numbered as they come in the structure. The real crystal's pattern can be another.", "Spin–orbit coupling is added to the collinear state by second variation. In r²SCAN the spin moments within atomic spheres are Ti2 −0.74, Ti3 0.11, Ti1 0.70, Fe2 2.51, Fe1 −2.30, Co2 −1.16, Co1 1.29, Zn2 −0.04, Zn1 0.05 μB. The magnetic atoms are taken to be those of Fe2, Fe1, Co2 and Co1.", "The spins lie in the plane at right angles to c. Along c they cost 0.045 meV per magnetic atom more, so K = −0.284 MJ/m³, to within about 0.054 from the k-points and how they are summed.", "In meV per magnetic atom, the energy along a less that along c is made of −0.0270 from spin–orbit coupling in second variation with smearing, +0.0043 from removing the smearing and −0.0221 from the dipolar fields between the atoms (without a sample's shape). Half the change in each element's spin–orbit energy is Ti +0.0223, Fe −0.0050, Co −0.0518, Zn +0.0092. That splits what two elements cause together equally between them, and would add up to the first part if second order were exact.", "Orbital moments are means over a site's atoms, projected on orthogonalised (Löwdin) atomic orbitals, in second variation, and positive where parallel to the atom's spin.", "The anisotropy field 2|K|/M would be 14.1 T, but no field, magnetic hardness or energy product is given as a value where μ₀M is under 0.2 T.", "The dipolar part is summed over the spin density of the run without spin–orbit coupling. It leaves out each atom's field on itself, taking an atom to be all the points that lie nearest to it. With touching spheres as the atoms, it would be −0.0204 meV per magnetic atom, in place of −0.0221.", "In its projected form, r²SCAN sees the spin density only along the direction that is being tested, so a tilt of the spins away from that direction has no exchange field. Symmetry lets the spins cant when they lie along some of these directions. The projected form leaves out the energy of that canting, which can exceed the whole anisotropy, and reverse its sign.", "The finest k-mesh has 1,728 points. The directions' energies are summed on it by tetrahedra, which have no smearing but converge more slowly with the k-mesh. The density, the spin and orbital moments and the elements' shares have a Gaussian smearing of 0.1 eV. The PAW data and the cutoff, of 561 eV, are the defaults of the DFT code.", "The anisotropy is for 0 K, and includes the dipolar energy. We haven't tested the orbital moments against measurements. The anisotropy belongs to the distorted crystal, and can be quite different in space group F-43m, with which the relaxation began.", "The remaining notes are on the crystal's structure and ground state.", "The crystal's structure is within 0.1 Å of space group I-4m2.", "The crystal's relaxation began in space group F-43m with 4 atoms in the primitive cell, and didn't keep that symmetry.", "Against the structure on which the magnetic orders were first compared, the lowest one's relaxation strains the crystal by up to 3.4% and shifts atoms by up to 0.04 Å."]}, "run_times": {"this_property": ["r²SCAN single point (16 atoms, 216 k-points, spin-polarised): 55 s on 4 vCPUs (Intel Xeon).", "NumPy and SciPy, dipolar sum over the spin density: 12 s on 4 vCPUs (Intel Xeon).", "r²SCAN single point with force-theorem magnetic anisotropy, continued from the converged state (16 atoms, 216 k-points, 1,728-point k-mesh for the non-self-consistent bands, spin-polarised): 7.8 min on 4 vCPUs (Intel Xeon).", "Together these used 36 vCPU-minutes."]}}